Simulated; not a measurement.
{"formula": "Zn3WN4", "space_group": "Pmn2_1", "property": "Seebeck coefficient against doping and temperature", "of": {"carriers": "electrons"}, "method": {"name": "Boltzmann equation at a constant relaxation time, on HSE06's bands with spin–orbit coupling, as our own script fitted them to its levels and r²SCAN's", "program": "The DFT code and BoltzTraP2 26.3.1"}, "notes": ["BoltzTraP2 interpolated the bands from 203 k-points that symmetry leaves distinct, and misses further points near the edges by about 1 meV.", "Each mass is that of one parabolic band with as many electrons and the same conductivity or Seebeck coefficient.", "The values without an axis are for grains of all orientations side by side.", "While one sign of carrier conducts, the coefficient depends on how the relaxation time changes with energy, and not on its length. The second set of values has scattering in proportion to the density of states, which in doped crystals missed measurements by more, nearly always falling short, and sometimes had the wrong sign.", "Doping only moves the Fermi level in the static crystal's bands, which is crude at 10²¹ per cm³. Phonon drag and polarons are left out, and whether the crystal can be so doped or so heated isn't calculated.", "The remaining notes are on the crystal's structure and ground state.", "The gap in r²SCAN is typically 20 to 30% too narrow, by our tests."], "caution": "Some of these results are doubtful; see the notes after them.", "values": {"net_doping_per_cm3": [1e+18, 1e+19, 1e+20, 1e+21], "seebeck_coefficient_microvolt_per_K": {"300 K": [-612, -418, -244, -110], "600 K": [-752, -554, -359, -180], "900 K": [-807, -609, -411, -219]}, "seebeck_coefficient_with_scattering_by_density_of_states_microvolt_per_K": {"300 K": [-459, -264, -95, -23], "600 K": [-617, -420, -228, -79], "900 K": [-705, -507, -312, -138]}, "seebeck_coefficient_by_axis_microvolt_per_K": {"a": {"300 K": [-589, -395, -227, -108], "600 K": [-740, -542, -348, -171], "900 K": [-796, -598, -401, -210]}, "b": {"300 K": [-606, -411, -235, -90], "600 K": [-730, -532, -336, -155], "900 K": [-787, -589, -391, -200]}, "c": {"300 K": [-653, -457, -276, -130], "600 K": [-782, -584, -388, -204], "900 K": [-829, -630, -432, -238]}}, "conductivity_over_relaxation_time_1e18_per_ohm_m_s": {"300 K": [0.02, 0.2, 1.8, 13], "600 K": [0.012, 0.12, 1.2, 10], "900 K": [0.0088, 0.088, 0.87, 7.9]}, "conductivity_over_relaxation_time_by_axis_1e18_per_ohm_m_s": {"a": {"300 K": [0.023, 0.22, 1.9, 13], "600 K": [0.012, 0.12, 1.2, 9.6], "900 K": [0.0083, 0.083, 0.82, 7.3]}, "b": {"300 K": [0.021, 0.21, 1.9, 13], "600 K": [0.011, 0.11, 1.1, 8.6], "900 K": [0.0074, 0.074, 0.72, 6.3]}, "c": {"300 K": [0.017, 0.17, 1.6, 15], "600 K": [0.013, 0.13, 1.3, 12], "900 K": [0.011, 0.11, 1.1, 10]}}, "fermi_level_above_the_conduction_band_bottom_eV": {"300 K": [-0.1, -0.04, 0.02, 0.11], "600 K": [-0.31, -0.19, -0.06, 0.07], "900 K": [-0.54, -0.36, -0.18, 0.01]}, "conductivity_mass_in_electron_masses": {"300 K": [1.4, 1.4, 1.5, 2.1], "600 K": [2.3, 2.3, 2.4, 2.8], "900 K": [3.2, 3.2, 3.2, 3.6]}, "seebeck_mass_in_electron_masses": {"300 K": [2.5, 2.6, 3.0, 4.1], "600 K": [3.7, 3.7, 3.8, 4.0], "900 K": [3.8, 3.8, 3.8, 3.8]}, "highest_power_factor_over_relaxation_time_1e10_W_per_m_K2_s": {"300 K": 17, "600 K": 33, "900 K": 38}, "doping_at_that_power_factor_per_cm3": {"300 K": 7e+20, "600 K": 1e+21, "900 K": 1e+21}, "seebeck_coefficient_at_that_power_factor_microvolt_per_K": {"300 K": -130, "600 K": -180, "900 K": -219}, "gap_of_these_bands_eV": 3.84}, "structure": {"cell": {"a": 6.514, "b": 5.634, "c": 5.309}, "sites": [["Zn", "2a", 0, 0.1676, 0], ["Zn", "4b", 0.2487, 0.3324, 0.4993], ["W", "2a", 0, 0.83, 0.5], ["N", "2a", 0, 0.1433, 0.6163], ["N", "2a", 0, 0.8292, 0.1498], ["N", "4b", 0.2366, 0.6735, 0.6159]], "relaxed_in": "r²SCAN", "starting_structure": "a calculated one from the Materials Project"}, "ground_state": {"method": "r²SCAN", "program": "dft", "energy_above_hull_meV_per_atom": 0, "magnetic_order": "none"}, "notes_on_the_results": {"notes": ["The bands are r²SCAN's, corrected by a fit to HSE06's own levels at 40 k-points. Near the edges the fit misses a point that is left out of it by about 4 meV, on average.", "The bands have a gap of 3.84 eV, against a gap of 2.99 eV in r²SCAN with spin–orbit coupling.", "Within 0.3 eV of their bottom, the conduction bands have minima at Γ (one valley), at the zone-boundary point k = (0.5, 0, 0.5) (one valley, 0.04 eV higher), at the zone-boundary point k = (0.5, 0.5, 0.5) (one valley, 0.06 eV higher), at the zone-boundary point k = (0.5, 0.5, 0.5) (one valley, 0.08 eV higher) and further off at other points. Here k is in the reciprocal axes of the conventional cell. Valleys with a barrier of under 15 meV between them count as one.", "The highest power factor is sought among the dopings of 10¹⁷ to 10²¹ per cm³ that give the coefficient the carriers' own sign, and leave the Fermi level within 0.5 eV of the gap. At 600 and 900 K it is still rising at one of those limits."], "on_the_method": {"known_error": "In our only tests with gaps over 1 eV in r²SCAN, on three oxides and TiCoSb, whose gaps reach 2.2 eV, it fell short of all 14 measured coefficients, typically by a third."}}, "run_times": {"this_property": ["r²SCAN+SOC single point with band energies, 7 runs (16 atoms, 48 k-points): from 16 s (bands at 14 k-points) to 62 s (bands at 87 k-points) on 16 vCPUs (AMD EPYC), summing to 3.8 min.", "Gaussian-process model of a hybrid's correction to the bands, 3 runs: 1 to 2 s each on 4 vCPUs (AMD EPYC), summing to 5 s.", "HSE06+SOC single point with band energies, 2 runs (16 atoms, 24 k-points, light settings): 5.0 min (bands at 12 k-points) and 5.8 min (bands at 18 k-points) on 16 vCPUs (AMD EPYC).", "BoltzTraP2, band interpolation and Boltzmann transport (16 atoms, 28 bands, 203 irreducible k-points): 6 s on 4 vCPUs (AMD EPYC).", "BoltzTraP2, band interpolation and search for valleys (16 atoms, 28 bands, 203 irreducible k-points): 2 s on 4 vCPUs (AMD EPYC).", "Together these used 3.9 vCPU-hours."]}}